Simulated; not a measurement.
{"formula": "IrBr2Cl2", "space_group": "P2/m", "property": "orbital make-up of the electronic states", "method": {"name": "r²SCAN+rVV10, with Löwdin's projections of the states", "program": "our DFT code", "known_error": "In our tests on 61 crystals, our DFT code and VASP agreed within 0.05 eV on a centre and 1 point on a share nine times in ten, but another choice of orbitals often changes a share by 10 to 60% of itself, and typically moves a centre by 0.1 eV, or by 0.3 for an early metal's d and 0.7 for a metal's p."}, "notes": ["Our DFT code projects the states on free atoms' orbitals, made orthogonal by Löwdin's method, and our own script averages over energy, so counts and shares are approximate.", "A shell's centre is the mean energy of the middle 80% of its filled states, over all its element's atoms, and its marks are the means around their 10% and 90% points. Its count includes its share of the bonds, so a formally empty shell has one too.", "Energies are from the Fermi level, and states are counted down to −12 eV, or −17 for Br 4p and Cl 3p. A shell may have gaps between its marks, so its centre is a mean and needn't be a level. Weight in a distant band can pull a mark far out, and the centre too.", "Densities of states are of both spins, and are converged to about 5%, except beside narrow peaks and in dips. Those at the Fermi level are averaged over about 0.1 eV, so beside a steep edge they take in its tail.", "The rest of the states lies in shells that aren't named, such as most elements' outer s, or in no orbital, as between the atoms. Most metals' empty p shells aren't projected on, so their neighbours' counts and shares take in part of that weight.", "These states are calculated without spin–orbit coupling, which would split Br 4p and Ir 5d.", "The remaining notes are on the crystal's structure and ground state.", "Without a U, r²SCAN+rVV10 can turn an insulating oxide or halide with moments into a metal.", "r²SCAN+rVV10 can give a metal moments that are too large, or that the real one lacks, and can choose the wrong order."], "caution": "The crystal's structure or ground state is in some doubt; see the notes after the results.", "structure": {"cell": {"a": 5.762, "b": 3.557, "c": 11.917, "beta": 92.77}, "sites": [["Ir", "2m", 0.0186, 0, 0.2577], ["Br", "2m", 0.2612, 0, 0.9015], ["Br", "2n", 0.1959, 0.5, 0.6498], ["Cl", "2m", 0.2944, 0, 0.403], ["Cl", "2n", 0.2222, 0.5, 0.173]], "relaxed_in": "r²SCAN+rVV10", "starting_structure": "a calculated one from the Alexandria database"}, "values": {"filled_shells": {"Ir 5d": {"electrons_per_atom": 7.3, "centre_eV": -3.08, "lower_mark_eV": -5.6, "upper_mark_eV": -0.4}, "Br 4p": {"electrons_per_atom": 5.1, "centre_eV": -2.81, "lower_mark_eV": -5.5, "upper_mark_eV": -0.7}, "Cl 3p": {"electrons_per_atom": 5.3, "centre_eV": -3.12, "lower_mark_eV": -5.7, "upper_mark_eV": -0.9}}, "states_at_the_fermi_level_per_eV_per_atom": 0.57, "mean_states_per_eV_per_atom_in_ranges_from_the_fermi_level": {"−1.5 to 0 eV": 1.01, "−0.3 to 0 eV": 0.92, "0 to 0.3 eV": 0.53, "0 to 1.5 eV": 0.13}, "shares_at_the_fermi_level_percent": {"Ir 5d": 44, "Br 4p": 33, "Cl 3p": 22, "the rest": 1}, "states_at_the_fermi_level_per_eV_per_atom_of_its_element": {"Ir 5d": 1.26, "Br 4p": 0.47, "Cl 3p": 0.31}}, "ground_state": {"method": "r²SCAN+rVV10", "program": "our DFT code", "energy_above_hull_meV_per_atom": 55, "magnetic_order": "antiferromagnetic"}, "notes_on_the_results": {"notes": ["Within 1.5 eV of the Fermi level the density of states, per eV and atom and averaged over about 0.1 eV, is highest (1.60) at the lower end of that range. Unaveraged, it is under 0.002, as in a gap or a very light band, from about +0.43 to +1.58 eV.", "The remaining notes are on the crystal's structure and ground state.", "The crystal's relaxation moved far from the starting structure.", "The crystal's relaxation began in space group P-1 with 10 atoms in the primitive cell, and ended within 0.03 Å of the higher symmetry of space group P2/m.", "In its magnetic order, a distortion shifts atoms by up to 0.02 Å, which is averaged out in the structure that is given.", "Spin–orbit coupling takes the ground state's density of states at the Fermi level from 0.57 to 0.70 per eV per atom."]}, "run_times": {"this_property": ["Our DFT code, r²SCAN+rVV10 single point with density of states (40 atoms, 54 k-points, 360-point k-mesh for the density of states, spin-polarised): 5.9 min on 16 vCPUs (Intel Xeon)."]}}